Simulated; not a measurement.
{"formula": "Ga2AsP", "space_group": "R3m", "property": "point defect", "of": {"defect": "Cr on Ga's site", "site": ["Ga", "3a", 0, 0, 0]}, "method": {"name": "HSE06 supercell at one k-point, with the atoms held where r²SCAN left them after a search in PBEsol, and corrected for its size", "program": "VASP 6.6.1, with our DFT code for the band gap and the permittivities, and pydefect 0.10.1 for the correction", "known_error": "Twelve levels of V to Ni in five semiconductors, none an oxide or halide, lay 0.2 eV too near the valence band on average and up to 0.75."}, "notes": ["Only the nearest neighbours are listed, so longer bonds may be left out.", "The remaining notes are on the crystal's structure and ground state.", "The gap in r²SCAN is typically 20 to 30% too narrow, by our tests."], "caution": "Some of these results are doubtful; see the notes after them.", "values": {"host_band_gap_eV": 1.85, "stable_charges": [1, 0, -1, -2], "transition_levels": [{"charges": "+1/0", "above_valence_band_eV": 0.14, "below_conduction_band_eV": 1.71}, {"charges": "0/-1", "above_valence_band_eV": 0.83, "below_conduction_band_eV": 1.03}, {"charges": "-1/-2", "above_valence_band_eV": 1.77, "below_conduction_band_eV": 0.09}]}, "structure": {"cell": {"a": 3.93, "c": 19.261}, "sites": [["Ga", "3a", 0, 0, 0], ["Ga", "3a", 0, 0, 0.4952], ["As", "3a", 0, 0, 0.6224], ["P", "3a", 0, 0, 0.1226]], "relaxed_in": "r²SCAN", "starting_structure": "a calculated one from the Materials Project"}, "ground_state": {"method": "r²SCAN", "program": "our DFT code", "energy_above_hull_meV_per_atom": 10, "magnetic_order": "none"}, "notes_on_the_results": {"notes": ["Charges from +3 to −3 were calculated, in a supercell of 48 atoms whose images lie 10.4 Å apart. There, at one mean-value k-point, away from Γ, VASP relaxed 35 defect structures with PBEsol, and then, with r²SCAN, the best at each charge that the defect held. A relaxation stops, often at its first step in the second functional, once it is predicted to gain under 4 meV more in the first or 8 meV in the second, and that gain is counted. One that runs out of steps may have up to 50 meV left. The size correction (after Kumagai and Oba) uses a static permittivity of 12.3 to 12.4 by axis. Of two sites it is on the one that is lowest at a charge of +3, by 0.33 eV in PBEsol. Its other charges were started only there, and on another site its levels may differ.", "VASP then ran HSE06 on four of the defect's structures and on the perfect cell, with the atoms held. Those are the states that were stable in r²SCAN or might become so, and the hybrid hasn't tested any other charge. The valence-band top is the perfect cell's highest level, moved by r²SCAN's step from its k-point to the true top, and the gap of 1.9 eV is HSE06's by our DFT code.", "As the Fermi level rises through the gap, the defect's charge goes from +1 to 0, then −1, then −2. (+1/0) lies 0.14 eV above the valence-band top and 1.71 eV below the conduction-band bottom. (0/−1) lies 0.83 eV above the valence-band top and 1.03 eV below the conduction-band bottom. (−1/−2) lies 1.77 eV above the valence-band top and 0.09 eV below the conduction-band bottom.", "Counting from the valence-band top, the study from r²SCAN's energies, in the same gap, has (+1/0) at 0.32 eV; (0/−1) at 0.99 eV; (−1/−2) at 1.69 eV.", "At a charge of +1, with two unpaired electrons and 78% of the atoms' spin on one Cr, it has 1 P at 2.31 Å and 3 As at 2.40 Å, where Ga had 1 P at 2.36 Å and 3 As at 2.42 Å. At a charge of 0, with three unpaired electrons and 85% of the atoms' spin on one Cr, it has 1 P at 2.34 Å and 3 As at 2.42 Å, where Ga had 1 P at 2.36 Å and 3 As at 2.42 Å. At a charge of −1, with four unpaired electrons and 90% of the atoms' spin on one Cr, it has 1 P at 2.36 Å and 3 As at 2.45 Å, where Ga had 1 P at 2.36 Å and 3 As at 2.42 Å. At a charge of −2, with five unpaired electrons and 89% of the atoms' spin on one Cr, it has 1 P at 2.34 Å and 3 As at 2.46 Å, where Ga had 1 P at 2.36 Å and 3 As at 2.42 Å.", "Where Cr has a partly filled d or f shell, its levels are less sure, since its structures and spins are r²SCAN's, and a hybrid too can misplace such a shell. That near the conduction-band bottom, and at so high a charge, (−1/−2) may not lie in the gap at all, given the error of the correction for the cell's size.", "The remaining notes are on the crystal's structure and ground state.", "Another structure of this formula, one from Alexandria in space group I-42d, lies 6 meV per atom below the crystal."]}, "run_times": {"this_property": ["Our DFT code, r²SCAN single point (4 atoms, 108 k-points): 2 s on 4 vCPUs (AMD EPYC 9R45).", "Our DFT code, HSE06 single point with band energies (4 atoms, 196 k-points, bands at 1 k-point): 16 s on 16 vCPUs (AMD EPYC).", "Our DFT code, r²SCAN single point with band energies (4 atoms, 256 k-points, bands at 4 k-points): 5 s on 4 vCPUs (Intel Xeon 6975P-C).", "Our DFT code, r²SCAN DFPT Γ-point phonons, permittivity and Born charges with their ground state (4 atoms, 256 k-points, 864-point k-mesh for the density and further k-points of its own for the field's response): 1.8 min on 4 vCPUs (AMD EPYC).", "pydefect, finite-size charge corrections, 40 runs: 1 to 4 s each on 4 vCPUs, summing to 76 s.", "Its runs, timed or not, include those on the perfect crystal, and the semilocal search for the defect's structures."]}}